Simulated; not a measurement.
{"formula": "SnGeO4", "space_group": "Cmmm", "property": "point defect", "of": {"defect": "interstitial H"}, "method": {"name": "r²SCAN supercell at one k-point, searched from several starting structures in PBEsol, corrected for its size, and set against HSE06's band edges", "program": "VASP 6.6.1, with our DFT code for the band edges and the permittivity, and pydefect 0.10.1 for the correction", "known_error": "Hydrogen's levels were 0.07 eV from measured ones on average in eight semiconductors; formation energies were 0.5 eV off for Schottky and Frenkel pairs, nearly all in halides, and a like calculation of neutral oxygen vacancies was 0.8 eV off."}, "notes": ["Charges from +1 to −1 were calculated, in a supercell of 78 atoms whose images lie 9.7 Å apart. There, at one mean-value k-point, away from Γ, VASP relaxed twelve defect structures with PBEsol, and then, with r²SCAN, the best at each charge that the defect held. A relaxation stops, often at its first step in the second functional, once it is predicted to gain under 4 meV more in the first or 8 meV in the second, and that gain is counted. One that runs out of steps may have up to 50 meV left. The size correction (after Kumagai and Oba) uses a static permittivity of 11.7 to 13.8 by axis.", "Only its likeliest places were calculated, so a lower one may have been missed. Only the nearest neighbours are listed, so longer bonds may be left out. HSE06 often makes so wide a gap too narrow, by a few tenths of an eV or, in the widest, by over 2 eV, so levels may lie further from one edge or both than is given, and one just inside the true gap may be missed. The edges' error also passes into the formation energies of charged states, and of those with a shallow or localised carrier.", "The remaining notes are on the crystal's structure and ground state.", "The gap of an oxide of Zn, Cd, In or tetravalent Sn in r²SCAN is often half the real one."], "caution": "Some of these results are doubtful; see the notes after them.", "structure": {"cell": {"a": 6.428, "b": 6.545, "c": 3.043}, "sites": [["Sn", "2a", 0, 0, 0], ["Ge", "2c", 0.5, 0, 0.5], ["O", "4h", 0.2084, 0, 0.5], ["O", "4i", 0, 0.3166, 0]], "relaxed_in": "r²SCAN", "starting_structure": "a calculated one from the Open Quantum Materials Database"}, "values": {"host_band_gap_eV": 2.97, "stable_charges": [1, 0], "transition_levels": [{"charges": "+1/0", "above_valence_band_eV": 2.95, "below_conduction_band_eV": 0.02, "kind": "shallow donor"}], "formation_energy_with_fermi_level_at_valence_band_top_eV": {"+1": -1.83, "0": 1.12}, "formation_energy_with_fermi_level_in_mid_gap_eV": -0.34, "growth_for_these_energies": {"favours_the_defect": "most", "chemical_potentials_from_elements_at_0_K_eV": {"H": -0.71}, "in_equilibrium_with": ["H₂ gas at 1000 K and 1 bar"]}}, "ground_state": {"method": "r²SCAN", "program": "our DFT code", "energy_above_hull_meV_per_atom": 51, "magnetic_order": "none"}, "notes_on_the_results": {"notes": ["Aligned by the mean electrostatic potential, HSE06's valence-band top lies 0.91 eV below r²SCAN's, and its conduction-band bottom 0.23 eV above r²SCAN's, whose gap is 1.82 eV with the supercell's settings. These values leave out spin–orbit coupling, which hardly changes the ground state's gap. Unless it is said below, a deep level stays put while those edges move, so its depth changes by that edge's shift.", "The level (+1/0) is shallow: no deeper state of its electron was found by a search that began in PBEsol, and a hydrogen-like model with a calculated band mass of 0.23 free-electron masses binds it by roughly 0.02 eV.", "At a charge of +1, it has 1 O at 0.99 Å.", "With the Fermi level at the valence-band top, the formation energy is 6.96 eV at a charge of −1. By these runs that charge is never stable, and in a larger cell the defect may not keep it.", "H₂ is taken as no richer than at 1000 K and 1 bar, and all else is at 0 K. Steam and hydrogen's other gaseous compounds are counted only as solids at 0 K, so in a crystal that hydrogen reduces easily the true formation energy is higher. With the Fermi level less than 1.83 eV above the valence-band top its energy is below zero, so it would form until it had pushed the Fermi level back."]}, "run_times": {"this_property": ["Our DFT code, r²SCAN single point (6 atoms, 128 k-points): 4 s on 4 vCPUs (Intel Xeon 6975P-C).", "Our DFT code, HSE06 single point (6 atoms, 128 k-points): 8 s on 16 vCPUs (Intel Xeon).", "Our DFT code, r²SCAN single point with band energies (6 atoms, 432 k-points, bands at 4 k-points): 6 s on 4 vCPUs (Intel Xeon 6975P-C).", "Our DFT code, r²SCAN DFPT Γ-point phonons, permittivity and Born charges with their ground state (6 atoms, 216 k-points, further k-points of its own for the field's response): 48 s on 4 vCPUs (Intel Xeon 6975P-C).", "pydefect, finite-size charge corrections, 13 runs: 2 to 5 s each on 4 vCPUs (Intel Xeon), summing to 33 s.", "Its runs, timed or not, include those on the perfect crystal, and any on an element, but not those behind its hull of competing phases."]}}